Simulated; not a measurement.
{"formula": "NaLiZn3O4", "space_group": "Cm", "property": "elastic stiffness", "method": {"name": "r²SCAN, from the stresses under strains of about 1% with the atoms relaxed, at 0 K", "program": "dft", "known_error": "In our tests of r²SCAN on semiconductors and insulators without moments, the bulk modulus was typically 6% from the measured one (167 crystals), and the shear modulus 4%, mostly too high (57)."}, "notes": ["The constants are the independent ones, in Voigt's notation, with x along a and y in the plane of a and b.", "The first three moduli are a polycrystal's, as Hill's means of Reuss's and Voigt's bounds, and they give the sound speeds and the Debye temperature. The hydrostatic bulk modulus is a single crystal's, in the limit of zero pressure. The minimum conductivity is Cahill's estimate of what vibrations alone would carry in the same solid fully disordered, at high temperature, and isn't the crystal's.", "An elastically stable crystal can still have unstable vibrations.", "The remaining notes are on the crystal's structure and ground state.", "The gap of an oxide of Zn, Cd, In or tetravalent Sn in r²SCAN is often half the real one."], "structure": {"cell": {"a": 10.707, "b": 3.242, "c": 7.788, "beta": 130.87}, "sites": [["Na", "2a", 0, 0, 0], ["Li", "2a", 0.4339, 0, 0.6472], ["Zn", "2a", 0.1682, 0, 0.8072], ["Zn", "2a", 0.7015, 0, 0.4865], ["Zn", "2a", 0.8796, 0, 0.2458], ["O", "2a", 0.2722, 0, 0.6814], ["O", "2a", 0.4758, 0, 0.2124], ["O", "2a", 0.6535, 0, 0.9393], ["O", "2a", 0.9025, 0, 0.5111]], "relaxed_in": "r²SCAN", "starting_structure": "a calculated one, made by putting other elements into a structure from the Materials Project or the Crystallography Open Database and relaxing it with the learned potential PET-OMat"}, "values": {"bulk_modulus_GPa": 94.6, "shear_modulus_GPa": 40.6, "young_modulus_GPa": 107, "poisson_ratio": 0.31, "elastically_stable": true, "elastic_constants_GPa": {"C11": 165, "C12": 55.0, "C13": 67.2, "C22": 159, "C23": 62.6, "C33": 159, "C44": 30.0, "C55": 45.8, "C66": 36.9, "C15": -8.5, "C25": -1.7, "C35": -0.8, "C46": 10.0}, "density_g_per_cm3": 4.71, "hydrostatic_bulk_modulus_GPa": 94.4, "bulk_modulus_bounds_GPa": [94.4, 94.8], "shear_modulus_bounds_GPa": [38.8, 42.5], "universal_anisotropy_index": 0.48, "bulk_over_shear_modulus": 2.33, "young_moduli_along_x_y_z_GPa": [130, 129, 120], "linear_compressibilities_along_x_y_z_per_TPa": [3.48, 3.78, 3.34], "longitudinal_sound_speed_km_per_s": 5.62, "transverse_sound_speed_km_per_s": 2.94, "mean_sound_speed_km_per_s": 3.28, "debye_temperature_K": 435, "minimum_lattice_thermal_conductivity_W_per_m_K": 1.3}, "ground_state": {"method": "r²SCAN", "program": "dft", "energy_above_hull_meV_per_atom": 10, "magnetic_order": "none"}, "run_times": {"this_property": ["r²SCAN relaxation in a fixed cell for the elastic constants, 9 runs (9 atoms, 180 k-points): from 10 s (2 steps) to 33 s (5 steps) on 16 vCPUs (Intel Xeon), summing to 2.7 min."]}}